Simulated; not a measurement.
{"film": "amorphous SiOCN with 11% H", "gas": "NH₃", "bond": "Si–C", "reaction": "Si–C + NH₃ → Si–NH₂ + H–C", "method": "Plane-wave PAW DFT in VASP 6.6.1, at Γ, in fixed periodic cells with one molecule and no spin. The learned potential PET-MAD, with D3(BJ), proposed paths from each bond's roomiest sides, chose the bonds that DFT repeats, and chose the optimiser's steps. r²SCAN+rVV10 converged every minimum and saddle on its own forces at 400 eV, and relaxed down both sides of each saddle. Vibrations, and the energies that an outcome or a doubt quotes, are also at those settings. The other energies are single points at those structures, at 600 eV and with harder PAW datasets for most non-metals, in r²SCAN+rVV10, r²SCAN, rev-vdW-DF2 and PBE0-D3(BJ), of which the last three may prefer other structures. The top and the products were also tried as a triplet and with opposed spins, in r²SCAN+rVV10.", "cells": "The film is modelled by 5 periodic cells, with no surface, which were chosen from 12 for a low energy and a wide gap. Each was built from chosen groups, with no dangling bond, by Wooten, Winer and Weaire's bond switching on our own rough springs, at a chosen 2.25 g/cm³, so its chemistry is assumed, and a deposited film has more defects. The learned potential PET-MAD-S 1.6 then relaxed each, with or without a brief anneal, and kept whichever of 40 or more local disturbances lowered it, and r²SCAN+rVV10 relaxed it to zero stress. This record uses 3 of them, with their atoms relaxed again in VASP.", "atoms_in_a_cell": {"Si": 40, "O": 40, "N": 18, "C": 10, "H": 14}, "check_against_measurements": "These reactions missed our check against the literature, which is thin, and covers only H₂O and H₂ at Si–O, Ge–O, Si–Si and Si–N. With zero-point energies, r²SCAN+rVV10's lowest energies of reaction were 0.5 to 1.6 eV under four measured enthalpies, in silica, a sodium silicate and amorphous silicon, with one sign right. That mean error of 1.1 eV, or 530% of their size, misses both our first mark of 35% and the looser 0.3 eV that replaced it. Looking afterwards, we found each measured value between our lowest and typical ones, so these quickly made cells' most strained bonds are probably weaker than those that such measurements see. Only two of three measured orders were right, as H₂ came out harder to free from silicon than from its nitride. Two barriers met their mark of 25% on average, which says little: H₂'s release from silicon was 36% too high, and SiO₂'s typical barrier for H₂O matched a value that a model only extrapolates from the growth of cracks.", "known_errors": "In 14 such reactions of small molecules, all four functionals put the top too low against CCSD(T), by 0.16 to 0.23 eV on average (12 to 18%). So their agreement doesn't bound the error, and a rate may be 10³ to 10⁴ times too high at 25 °C, though tunnelling would raise the true one. Their energies of reaction were 0.03 to 0.05 eV off (4 to 8%). At 26 bonds in films, none of them a sulphide or selenide, our second DFT code agreed in r²SCAN+rVV10 to about 0.01 eV (1 to 2%). So did a 2×2×2 mesh, but for In₂O₃ and silicon's Si–Si, where it was 0.05 to 0.08 eV higher (3 to 13%). The search can miss the molecule's lowest pose near a bond, which leaves a barrier too low. The rest is by the learned potential. In a cell twice as wide, tops moved by 0.05 eV on average (3%) and products by 0.08 eV (13%), mostly down. The choice of random bonds leaves a typical value unsure by about 0.2 eV (11% of a top, and 27% of an energy of reaction), and a lowest value depends on these cells' few most strained bonds. In eight cases of silicon's compounds with no metal, a search with twice the effort moved no lowest or median top or energy of reaction by over 0.07 eV (7% of their mean size).", "definitions": "The molecule H–Y splits across one of the film's bonds M–X, to give M–Y and X–H. Here M is Si, X is C, and Y is the molecule's N. Energies over the free gas include the strain of making room in a cell of fixed volume, which a surface would spare, and which can outweigh the bonds' own energies in a dense film or for a large molecule. The molecule reacts alone, inside the film. A second molecule, a surface, a charge or a radical can lower the barrier greatly. Other reactions, as where H goes to an atom that isn't bonded to M, weren't searched, and may be easier or end lower. These products too may lie lower once they have moved further apart. The top is the path's highest saddle, and the barrier counts from the lowest minimum found before it, which is usually the intact molecule near the bond or bound to M. Its way through the film to that minimum isn't included, and may be the slower step. The potential also proposed other forms of the molecule and of the products near the path's two ends, and the ways between those and the path weren't followed. The energy of reaction is that of the products' lowest form found. Where the film relaxed lower once the gas was taken away, energies count from that. Rates are for one bond, by harmonic transition-state theory, with no tunnelling or back reaction. Only the molecule, M, X and X's own H vibrate, none more softly than 60 cm⁻¹. A prefactor goes with the barrier as given, and so holds the zero-point term. The rate at 1 bar is the rate once there times the chance that a molecule is there, in equilibrium with an ideal gas, and free energies have each gas at 1 bar. The film needn't last at these temperatures.", "search": "The cells have 90 such bonds. The potential searched 24 at random, and 24 more whose tops or products were their cell's lowest in a quicker look at the rest. At the random ones it found a saddle at 17, products that didn't last at 5 and other bonds reacting too or instead at 2. Those counts aren't DFT's.", "summary_eV": {"the lowest top over the free gas": {"r²SCAN+rVV10": 0.21, "r²SCAN": 0.47, "rev-vdW-DF2": 0.5, "PBE0-D3(BJ)": 0.14}, "the barrier at the bond with the lowest top": {"r²SCAN+rVV10": 0.6, "r²SCAN": 0.58, "rev-vdW-DF2": 0.78, "PBE0-D3(BJ)": 0.55}, "the lowest energy of reaction": {"r²SCAN+rVV10": -2.58, "r²SCAN": -2.35, "rev-vdW-DF2": -2.05, "PBE0-D3(BJ)": -2.72}, "a typical top over the free gas": {"r²SCAN+rVV10": 2.18, "r²SCAN": 2.46, "rev-vdW-DF2": 2.16, "PBE0-D3(BJ)": 2.23, "note": "It's over 3 bonds."}, "a typical barrier": {"r²SCAN+rVV10": 2.61, "r²SCAN": 2.64, "rev-vdW-DF2": 2.5, "PBE0-D3(BJ)": 2.63, "note": "It's over 3 bonds."}, "a typical energy of reaction": {"r²SCAN+rVV10": 0.57, "r²SCAN": 0.85, "rev-vdW-DF2": 0.66, "PBE0-D3(BJ)": 0.6, "note": "It's over 3 bonds."}}, "methods_agree_on": {"the sign of the lowest energy of reaction": true, "the sign of a typical energy of reaction": true, "the order of the bonds' tops": true, "the order of their energies of reaction": true}, "bonds": [{"cell": 2, "atoms_M_and_X": [5, 108], "chosen_for": "being typical", "outcome": "The path has one saddle. The barrier counts from another minimum of the molecule's, which lies 0.09 eV under the path's start.", "over_the_free_gas_and_the_bare_film_eV": {"before the top": {"r²SCAN": 0.22, "rev-vdW-DF2": 0.08, "PBE0-D3(BJ)": -0.01}, "top": {"r²SCAN+rVV10": 2.11, "r²SCAN": 2.38, "rev-vdW-DF2": 2.16, "PBE0-D3(BJ)": 2.14}, "products": {"r²SCAN+rVV10": 0.85, "r²SCAN": 1.11, "rev-vdW-DF2": 1.05, "PBE0-D3(BJ)": 0.8}}, "barrier_eV": {"rev-vdW-DF2": 2.09, "PBE0-D3(BJ)": 2.15}, "r²SCAN+rVV10": {"zero-point_energies_to_add_eV": {"before the top": 0.09, "top": -0.02, "products": 0.17}, "top's_imaginary_wavenumber_with_the_rest_of_the_film_held_per_cm": 1265, "bare_film": {"M's_neighbours_Å": "O 1.61, O 1.63, N 1.77, C 1.88", "X's_neighbours_Å": "H 1.10, H 1.10, Si 1.87, Si 1.88", "angles_at_X_from_M_degrees": [106, 106, 129], "distances_Å": {"M–X": 1.88}, "Bader_charges": {"M": 3.11, "X": -1.49}, "gap_at_Γ_eV": {"r²SCAN+rVV10": 4.34, "PBE0-D3(BJ)": 6.04}}, "before the top": {"distances_Å": {"M–X": 1.89, "M–Y": 3.54, "Y–H": 1.02, "X–H": 4.67}, "Bader_charges": {"M": 3.1, "X": -1.47, "Y": -1.19, "H": 0.4}, "Y's_neighbours_Å": "H 1.02, H 1.02, H 1.02", "gap_at_Γ_eV": {"r²SCAN+rVV10": 4.34, "PBE0-D3(BJ)": 6.06}}, "top": {"distances_Å": {"M–X": 2.23, "M–Y": 1.87, "Y–H": 1.25, "X–H": 1.38}, "Bader_charges": {"M": 3.12, "X": -1.27, "Y": -1.48, "H": 0.43}, "gap_at_Γ_eV": {"r²SCAN+rVV10": 4.19, "PBE0-D3(BJ)": 5.84}}, "products": {"distances_Å": {"M–X": 2.72, "M–Y": 1.72, "Y–H": 2.05, "X–H": 1.08}, "Bader_charges": {"M": 3.18, "X": -0.78, "Y": -1.67, "H": 0.04}, "Y's_neighbours_Å": "H 1.00, H 1.02, Si 1.72", "gap_at_Γ_eV": {"r²SCAN+rVV10": 4.33, "PBE0-D3(BJ)": 6.05}}, "atoms_about_M_at_the_top_Å": "Si(M) 0.00 0.00 0.00; O 1.52 -0.55 -0.13; O 0.32 1.34 0.93; N -1.19 -0.80 1.11; N(Y) -0.24 1.02 -1.55; H(H) -0.24 -0.18 -1.93; C(X) -0.66 -1.44 -1.57; H -0.44 -2.12 -0.74; H -1.19 1.36 -1.70; H 0.41 1.79 -1.71; H -1.74 -1.38 -1.65; Si -2.71 -0.02 1.18; N -1.53 3.26 -0.04; Si 0.00 -2.42 -2.96; O 1.41 -1.87 -3.65; H -0.93 2.53 -3.60; O 0.29 -3.88 -2.27; O -0.14 -0.04 -4.53; O -1.09 -2.62 -4.17", "rates": {"25 °C": {"log10_prefactor_per_s": 14.3, "log10_rate_once_there_per_s": -22.2, "log10_rate_at_1_bar_per_s": -30.1, "its_range_over_the_methods": [-34.7, -30.1], "free_energy_of_reaction_eV": 1.48}, "400 °C": {"log10_prefactor_per_s": 13.1, "log10_rate_once_there_per_s": -3.1, "log10_rate_at_1_bar_per_s": -10.5, "its_range_over_the_methods": [-12.6, -10.5], "free_energy_of_reaction_eV": 2.12}, "900 °C": {"log10_prefactor_per_s": 12.8, "log10_rate_once_there_per_s": 3.5, "log10_rate_at_1_bar_per_s": -3.7, "its_range_over_the_methods": [-4.8, -3.7], "free_energy_of_reaction_eV": 2.93}}}}, {"cell": 3, "atoms_M_and_X": [6, 105], "chosen_for": "being typical", "outcome": "The path has one saddle. The barrier counts from another minimum of the molecule's, which lies 1.70 eV under the path's start. The molecule rests on another atom than M, and the barrier includes its move from there, where it may split more easily.", "over_the_free_gas_and_the_bare_film_eV": {"before the top": {"r²SCAN+rVV10": -0.64, "r²SCAN": -0.4, "rev-vdW-DF2": -0.6, "PBE0-D3(BJ)": -0.6}, "top": {"r²SCAN+rVV10": 2.51, "r²SCAN": 2.81, "rev-vdW-DF2": 2.4, "PBE0-D3(BJ)": 2.57}, "products": {"r²SCAN+rVV10": 0.45, "r²SCAN": 0.74, "rev-vdW-DF2": 0.48, "PBE0-D3(BJ)": 0.51}}, "barrier_eV": {"r²SCAN+rVV10": 3.15, "r²SCAN": 3.21, "rev-vdW-DF2": 3.0, "PBE0-D3(BJ)": 3.17}, "r²SCAN+rVV10": {"zero-point_energies_to_add_eV": {"before the top": 0.15, "top": -0.02, "products": 0.13}, "top's_imaginary_wavenumber_with_the_rest_of_the_film_held_per_cm": 1318, "bare_film": {"M's_neighbours_Å": "O 1.68, C 1.84, C 1.89, C 1.95", "X's_neighbours_Å": "H 1.09, H 1.10, Si 1.84, Si 1.86", "angles_at_X_from_M_degrees": [105, 109, 114], "distances_Å": {"M–X": 1.84}, "Bader_charges": {"M": 2.88, "X": -1.48}, "gap_at_Γ_eV": {"r²SCAN+rVV10": 4.68, "PBE0-D3(BJ)": 6.46}}, "before the top": {"distances_Å": {"M–X": 1.84, "M–Y": 5.07, "Y–H": 1.02, "X–H": 4.32}, "Bader_charges": {"M": 2.87, "X": -1.47, "Y": -1.32, "H": 0.46}, "Y's_neighbours_Å": "H 1.02, H 1.02, H 1.02, Si 2.04", "other_bonds_changed": {"made": {"Si–N(Y)": 1}}, "gap_at_Γ_eV": {"r²SCAN+rVV10": 4.54, "PBE0-D3(BJ)": 6.3}}, "top": {"distances_Å": {"M–X": 2.55, "M–Y": 1.83, "Y–H": 1.22, "X–H": 1.43}, "Bader_charges": {"M": 2.81, "X": -1.27, "Y": -1.5, "H": 0.44}, "gap_at_Γ_eV": {"r²SCAN+rVV10": 3.81, "PBE0-D3(BJ)": 5.44}}, "products": {"distances_Å": {"M–X": 3.35, "M–Y": 1.7, "Y–H": 2.59, "X–H": 1.09}, "Bader_charges": {"M": 2.92, "X": -0.71, "Y": -1.63, "H": 0.0}, "Y's_neighbours_Å": "H 1.01, H 1.01, Si 1.70", "gap_at_Γ_eV": {"r²SCAN+rVV10": 4.68, "PBE0-D3(BJ)": 6.49}}, "atoms_about_M_at_the_top_Å": "Si(M) 0.00 0.00 0.00; O -0.54 1.21 -1.10; N(Y) 0.58 -1.04 -1.39; C -1.67 -0.81 0.39; C 0.48 1.12 1.57; H(H) 0.94 -1.76 -0.47; H -0.17 -1.17 -2.07; H 1.43 -0.72 -1.86; C(X) 1.70 -1.75 0.74; N 2.68 1.05 -0.09; H 1.43 -1.93 1.78; Si 3.06 -0.58 0.42; O -2.24 -0.84 -2.36; H 1.97 -2.73 0.31; O -0.95 -3.76 0.01; O 3.76 -1.19 -1.00; O 3.63 -0.05 1.90; H 0.64 -1.21 -3.95; C -0.13 -1.97 -4.14", "rates": {"25 °C": {"log10_prefactor_per_s": 15.4, "log10_rate_once_there_per_s": -37.8, "log10_rate_at_1_bar_per_s": -37.8, "its_range_over_the_methods": [-42.1, -35.6], "free_energy_of_reaction_eV": 1.03}, "400 °C": {"log10_prefactor_per_s": 14.0, "log10_rate_once_there_per_s": -9.5, "log10_rate_at_1_bar_per_s": -13.7, "its_range_over_the_methods": [-15.9, -12.9], "free_energy_of_reaction_eV": 1.64}, "900 °C": {"log10_prefactor_per_s": 13.7, "log10_rate_once_there_per_s": 0.1, "log10_rate_at_1_bar_per_s": -5.5, "its_range_over_the_methods": [-6.8, -5.1], "free_energy_of_reaction_eV": 2.41}}}}, {"cell": 3, "atoms_M_and_X": [14, 105], "chosen_for": "being typical", "outcome": "The path has one saddle. The barrier counts from another minimum of the molecule's, which lies 0.74 eV under the path's start.", "over_the_free_gas_and_the_bare_film_eV": {"before the top": {"r²SCAN+rVV10": -0.6, "r²SCAN": -0.34, "rev-vdW-DF2": -0.52, "PBE0-D3(BJ)": -0.59}, "top": {"r²SCAN+rVV10": 1.92, "r²SCAN": 2.21, "rev-vdW-DF2": 1.9, "PBE0-D3(BJ)": 1.98}, "products": {"r²SCAN+rVV10": 0.42, "r²SCAN": 0.71, "rev-vdW-DF2": 0.45, "PBE0-D3(BJ)": 0.47}}, "barrier_eV": {"r²SCAN+rVV10": 2.51, "r²SCAN": 2.54, "rev-vdW-DF2": 2.42, "PBE0-D3(BJ)": 2.56}, "r²SCAN+rVV10": {"zero-point_energies_to_add_eV": {"before the top": 0.09, "top": -0.02, "products": 0.13}, "top's_imaginary_wavenumber_with_the_rest_of_the_film_held_per_cm": 1262, "bare_film": {"M's_neighbours_Å": "O 1.65, O 1.66, N 1.71, C 1.86", "X's_neighbours_Å": "H 1.09, H 1.10, Si 1.84, Si 1.86", "angles_at_X_from_M_degrees": [109, 110, 112], "distances_Å": {"M–X": 1.86}, "Bader_charges": {"M": 3.12, "X": -1.48}, "gap_at_Γ_eV": {"r²SCAN+rVV10": 4.68, "PBE0-D3(BJ)": 6.46}}, "before the top": {"distances_Å": {"M–X": 1.86, "M–Y": 5.28, "Y–H": 1.02, "X–H": 4.25}, "Bader_charges": {"M": 3.12, "X": -1.47, "Y": -1.23, "H": 0.43}, "Y's_neighbours_Å": "H 1.02, H 1.02, H 1.02", "gap_at_Γ_eV": {"r²SCAN+rVV10": 4.72, "PBE0-D3(BJ)": 6.51}}, "top": {"distances_Å": {"M–X": 2.44, "M–Y": 1.85, "Y–H": 1.24, "X–H": 1.4}, "Bader_charges": {"M": 3.12, "X": -1.18, "Y": -1.52, "H": 0.43}, "gap_at_Γ_eV": {"r²SCAN+rVV10": 3.77, "PBE0-D3(BJ)": 5.46}}, "products": {"distances_Å": {"M–X": 3.11, "M–Y": 1.7, "Y–H": 2.42, "X–H": 1.09}, "Bader_charges": {"M": 3.17, "X": -0.75, "Y": -1.66, "H": 0.04}, "Y's_neighbours_Å": "H 1.01, H 1.01, Si 1.70", "gap_at_Γ_eV": {"r²SCAN+rVV10": 4.58, "PBE0-D3(BJ)": 6.39}}, "atoms_about_M_at_the_top_Å": "Si(M) 0.00 0.00 0.00; O 0.77 -0.54 -1.37; O 0.41 0.53 1.56; N -0.31 1.67 -0.37; N(Y) -0.55 -1.69 0.51; H(H) -1.38 -1.42 -0.38; H -0.35 1.99 -1.33; C(X) -2.11 -0.48 -1.13; H -1.03 -1.72 1.42; H 0.18 -2.40 0.50; H -1.63 -0.05 -2.01; O 2.09 -1.27 1.34; Si -3.22 0.66 -0.31; H -2.72 -1.34 -1.45; O 0.78 -3.14 2.55; O -3.68 1.77 -1.48; H -2.53 -0.60 -3.74", "rates": {"25 °C": {"log10_prefactor_per_s": 13.9, "log10_rate_once_there_per_s": -28.5, "log10_rate_at_1_bar_per_s": -28.6, "its_range_over_the_methods": [-32.0, -27.2], "free_energy_of_reaction_eV": 0.99}, "400 °C": {"log10_prefactor_per_s": 12.7, "log10_rate_once_there_per_s": -6.1, "log10_rate_at_1_bar_per_s": -9.4, "its_range_over_the_methods": [-11.6, -9.2], "free_energy_of_reaction_eV": 1.59}, "900 °C": {"log10_prefactor_per_s": 12.4, "log10_rate_once_there_per_s": 1.6, "log10_rate_at_1_bar_per_s": -3.1, "its_range_over_the_methods": [-4.4, -3.1], "free_energy_of_reaction_eV": 2.34}}}}, {"cell": 3, "atoms_M_and_X": [27, 108], "chosen_for": "a low top and low products", "outcome": "The path has one saddle. The barrier counts from another minimum of the molecule's, which lies 0.28 eV under the path's start. The molecule rests on another atom than M, and the barrier includes its move from there, where it may split more easily. With the rest of the film held, the reacting atoms have no unstable vibration at the top, so their softest stands in for it, and any rate is rougher.", "over_the_free_gas_and_the_bare_film_eV": {"before the top": {"r²SCAN+rVV10": -0.39, "r²SCAN": -0.11, "rev-vdW-DF2": -0.28, "PBE0-D3(BJ)": -0.42}, "top": {"r²SCAN+rVV10": 0.21, "r²SCAN": 0.47, "rev-vdW-DF2": 0.5, "PBE0-D3(BJ)": 0.14}, "products": {"r²SCAN+rVV10": -2.58, "r²SCAN": -2.35, "rev-vdW-DF2": -2.05, "PBE0-D3(BJ)": -2.72}}, "barrier_eV": {"r²SCAN+rVV10": 0.6, "r²SCAN": 0.58, "rev-vdW-DF2": 0.78, "PBE0-D3(BJ)": 0.55}, "r²SCAN+rVV10": {"zero-point_energies_to_add_eV": {"before the top": 0.16, "top": 0.09, "products": 0.1}, "bare_film": {"M's_neighbours_Å": "O 1.65, O 1.68, N 1.76, C 1.98", "X's_neighbours_Å": "H 1.10, H 1.11, Si 1.98, Si 1.98", "angles_at_X_from_M_degrees": [97, 109, 140], "distances_Å": {"M–X": 1.98}, "Bader_charges": {"M": 3.04, "X": -1.33}, "gap_at_Γ_eV": {"r²SCAN+rVV10": 4.68, "PBE0-D3(BJ)": 6.46}}, "before the top": {"distances_Å": {"M–X": 2.0, "M–Y": 3.14, "Y–H": 1.02, "X–H": 2.82}, "Bader_charges": {"M": 3.02, "X": -1.32, "Y": -1.39, "H": 0.47}, "Y's_neighbours_Å": "H 1.02, H 1.02, H 1.02, Si 1.95", "other_bonds_changed": {"made": {"Si–N(Y)": 1}}, "gap_at_Γ_eV": {"r²SCAN+rVV10": 4.66, "PBE0-D3(BJ)": 6.44}}, "top": {"distances_Å": {"M–X": 2.65, "M–Y": 1.87, "Y–H": 1.04, "X–H": 2.27}, "Bader_charges": {"M": 3.08, "X": -1.19, "Y": -1.46, "H": 0.54}, "gap_at_Γ_eV": {"r²SCAN+rVV10": 3.34, "PBE0-D3(BJ)": 4.92}}, "products": {"distances_Å": {"M–X": 3.47, "M–Y": 1.69, "Y–H": 2.61, "X–H": 1.09}, "Bader_charges": {"M": 3.2, "X": -0.78, "Y": -1.66, "H": 0.02}, "Y's_neighbours_Å": "H 1.01, H 1.01, Si 1.69", "gap_at_Γ_eV": {"r²SCAN+rVV10": 4.74, "PBE0-D3(BJ)": 6.53}}, "atoms_about_M_at_the_top_Å": "Si(M) 0.00 0.00 0.00; O 1.40 -0.30 0.80; O -0.11 -1.28 -1.08; N 0.27 1.36 -1.03; N(Y) -1.80 -0.29 0.45; H(H) -2.11 0.58 0.92; H -1.85 -1.02 1.16; H -2.40 -0.57 -0.34; C(X) -0.45 1.07 2.38; H 0.46 1.68 2.28; H -0.12 0.14 2.88; Si 1.57 2.44 -0.63; O -3.43 2.05 1.03; Si -1.39 2.04 3.61; Si -4.65 1.18 0.41; O -0.93 3.64 3.47; O -4.99 0.08 1.56; O -1.37 1.31 5.13", "rates": {"25 °C": {"log10_prefactor_per_s": 13.7, "log10_rate_once_there_per_s": 3.5, "log10_rate_at_1_bar_per_s": 0.0, "its_range_over_the_methods": [-4.9, 1.3], "free_energy_of_reaction_eV": -2.06}, "400 °C": {"log10_prefactor_per_s": 13.3, "log10_rate_once_there_per_s": 8.8, "log10_rate_at_1_bar_per_s": 2.7, "its_range_over_the_methods": [0.5, 3.3], "free_energy_of_reaction_eV": -1.5}, "900 °C": {"log10_prefactor_per_s": 13.2, "log10_rate_once_there_per_s": 10.6, "log10_rate_at_1_bar_per_s": 3.8, "its_range_over_the_methods": [2.6, 4.1], "free_energy_of_reaction_eV": -0.81}}}}, {"cell": 3, "atoms_M_and_X": [31, 104], "chosen_for": "a low top", "outcome": "The path has one saddle. The barrier counts from another minimum of the molecule's, which lies 0.63 eV under the path's start. That minimum was found close by in another search, which may not be among these runs.", "over_the_free_gas_and_the_bare_film_eV": {"before the top": {"r²SCAN+rVV10": -0.6, "r²SCAN": -0.34, "rev-vdW-DF2": -0.52, "PBE0-D3(BJ)": -0.59}, "top": {"r²SCAN+rVV10": 1.06, "r²SCAN": 1.34, "rev-vdW-DF2": 1.18, "PBE0-D3(BJ)": 1.05}, "products": {"r²SCAN+rVV10": -1.03, "r²SCAN": -0.77, "rev-vdW-DF2": -0.81, "PBE0-D3(BJ)": -1.02}}, "barrier_eV": {"r²SCAN+rVV10": 1.66, "r²SCAN": 1.68, "rev-vdW-DF2": 1.71, "PBE0-D3(BJ)": 1.63}, "r²SCAN+rVV10": {"zero-point_energies_to_add_eV": {"before the top": 0.1, "top": 0.06, "products": 0.11}, "top's_imaginary_wavenumber_with_the_rest_of_the_film_held_per_cm": 307, "bare_film": {"M's_neighbours_Å": "O 1.66, O 1.66, N 1.73, C 1.89", "X's_neighbours_Å": "H 1.09, H 1.10, Si 1.84, Si 1.89", "angles_at_X_from_M_degrees": [101, 111, 118], "distances_Å": {"M–X": 1.89}, "Bader_charges": {"M": 3.09, "X": -1.39}, "gap_at_Γ_eV": {"r²SCAN+rVV10": 4.68, "PBE0-D3(BJ)": 6.46}}, "before the top": {"distances_Å": {"M–X": 1.88, "M–Y": 4.59, "Y–H": 1.02, "X–H": 4.24}, "Bader_charges": {"M": 3.09, "X": -1.48, "Y": -1.23, "H": 0.43}, "Y's_neighbours_Å": "H 1.02, H 1.02, H 1.02", "gap_at_Γ_eV": {"r²SCAN+rVV10": 4.72, "PBE0-D3(BJ)": 6.51}}, "top": {"distances_Å": {"M–X": 2.86, "M–Y": 1.86, "Y–H": 1.05, "X–H": 1.92}, "Bader_charges": {"M": 3.14, "X": -1.22, "Y": -1.5, "H": 0.52}, "gap_at_Γ_eV": {"r²SCAN+rVV10": 2.82, "PBE0-D3(BJ)": 4.41}}, "products": {"distances_Å": {"M–X": 3.51, "M–Y": 1.71, "Y–H": 2.5, "X–H": 1.08}, "Bader_charges": {"M": 3.18, "X": -0.74, "Y": -1.62, "H": 0.05}, "Y's_neighbours_Å": "H 1.01, H 1.02, Si 1.71", "gap_at_Γ_eV": {"r²SCAN+rVV10": 4.65, "PBE0-D3(BJ)": 6.42}}, "atoms_about_M_at_the_top_Å": "Si(M) 0.00 0.00 0.00; O 1.42 -0.74 0.33; O 0.15 0.46 -1.58; N -1.18 -1.18 0.41; N(Y) -0.48 1.73 0.48; H(H) -0.91 1.56 1.42; H -1.07 2.17 -0.23; H 0.33 2.33 0.69; Si -2.68 -0.93 -0.38; C(X) -0.30 0.39 2.82; O -2.72 0.67 -0.72; Si 2.86 -0.08 0.62; H -0.64 -0.58 3.13; O 0.26 -2.41 2.40; Si 1.27 1.12 3.11; H -0.92 1.18 3.29; O 0.90 2.71 2.78; H -2.64 0.53 3.84", "rates": {"25 °C": {"log10_prefactor_per_s": 12.5, "log10_rate_once_there_per_s": -15.6, "log10_rate_at_1_bar_per_s": -15.6, "its_range_over_the_methods": [-18.7, -15.2], "free_energy_of_reaction_eV": -0.47}, "400 °C": {"log10_prefactor_per_s": 12.0, "log10_rate_once_there_per_s": -0.4, "log10_rate_at_1_bar_per_s": -3.6, "its_range_over_the_methods": [-5.7, -3.5], "free_energy_of_reaction_eV": 0.13}, "900 °C": {"log10_prefactor_per_s": 11.9, "log10_rate_once_there_per_s": 4.7, "log10_rate_at_1_bar_per_s": 0.2, "its_range_over_the_methods": [-1.0, 0.2], "free_energy_of_reaction_eV": 0.89}}}}], "run_times": ["r²SCAN+rVV10 relaxation of the film alone, in VASP, 3 runs (122 atoms): 182 to 243 s each on 16 vCPUs (AMD EPYC, Intel Xeon).", "a search for the reaction's paths with the learned potential PET-MAD and D3(BJ), 3 runs (126 atoms): 5,138 to 8,866 s each on 8 vCPUs (AMD EPYC).", "r²SCAN+rVV10 search for the saddle and its two sides, in VASP, with the learned potential PET-MAD choosing the steps, 5 runs (126 atoms): 1,728 to 2,770 s each on 16 vCPUs (AMD EPYC, Intel Xeon).", "r²SCAN+rVV10 relaxation of the products, in VASP, with the learned potential PET-MAD choosing the steps, 5 runs (126 atoms): 192 to 287 s each on 16 vCPUs (AMD EPYC).", "single points in r²SCAN+rVV10, then rev-vdW-DF2, then r²SCAN, then PBE0-D3(BJ), in VASP, 17 runs (4 to 126 atoms): 165 to 2,103 s each on 16 vCPUs (AMD EPYC, Intel Xeon).", "r²SCAN+rVV10 vibrations of the reacting atoms, by finite differences, in VASP, 20 runs (122 to 126 atoms): 833 to 3,533 s each on 16 vCPUs (AMD EPYC, Intel Xeon).", "r²SCAN+rVV10 single points with no spin, opposed spins and as a triplet, in VASP, 10 runs (126 atoms): 358 to 909 s each on 16 vCPUs (AMD EPYC, Intel Xeon).", "r²SCAN+rVV10 relaxation of the film once the gas is taken out, in VASP, with the learned potential PET-MAD choosing the steps, 5 runs (122 atoms): 245 to 716 s each on 16 vCPUs (AMD EPYC, Intel Xeon).", "r²SCAN+rVV10 relaxation and vibrations of the free gas, in VASP (4 atoms): 650 s on 16 vCPUs (Intel Xeon)."]}